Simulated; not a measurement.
{"formula": "Y6Se5", "space_group": "C2/m", "property": "surface energy and work function", "of": {"face": "(0 0 1)", "terminations": ["2 Se, with 3 Y at 1.62 Å beneath it as cut", "3 Y, with 3 Se at 1.66 Å beneath it as cut"]}, "method": {"name": "r²SCAN+rVV10 on a slab", "program": "dft", "known_error": "In our r²SCAN tests, work functions were 0.2 eV too low on average and up to 0.7 (37 faces of 16 crystals), and five elements' mean surface energies within 21% of measurement; compounds' are untested."}, "notes": ["The surface stress is rough: in our test on one face of a metal, it went from 0.8 to 1.9 N/m with the mesh and the thickness.", "The cut breaks 14.3 Y–Se (2.84 Å) bonds per nm², for the two new faces together.", "The slab's two sides differ, so its energy and stress are their means, and any pair of numbers is in the order of the terminations.", "The slab is bare and stoichiometric. A learned potential (PET-OMat) chose its cut and starting positions, from which r²SCAN+rVV10 relaxed it, with its middle held. A reconstruction may have been missed, and no other thickness was tried."], "values": {"mean_surface_energy_J_per_m2": 1.19, "work_function_eV": [4.67, 3.81], "mean_tensile_surface_stress_averaged_over_directions_N_per_m": 0.9, "outer_atoms_move_out_from_slab_middle_A": [{"Se": 0.01}, {"Y": -0.04}]}, "structure": {"cell": {"a": 6.959, "b": 12.054, "c": 6.958, "beta": 109.66}, "sites": [["Y", "4i", 0.2543, 0, 0.7513], ["Y", "8j", 0.2447, 0.3355, 0.7441], ["Se", "2a", 0, 0, 0], ["Se", "4g", 0, 0.3286, 0], ["Se", "4h", 0, 0.1651, 0.5]], "relaxed_in": "r²SCAN+rVV10", "starting_structure": "a calculated one from the Alexandria database", "slab": {"atoms": 22, "thickness_A": 13.1, "surface_cell": {"a": 6.96, "b": 6.96, "gamma": 120.0}}}, "ground_state": {"method": "r²SCAN+rVV10", "program": "dft", "energy_above_hull_meV_per_atom": 10, "magnetic_order": "none"}, "notes_on_the_results": {"notes": ["Another cut of this face gives 1.17 J/m²."]}, "run_times": {"this_property": ["The learned potential PET-OMat, first guess at the structure, which DFT may not use (11 atoms): 8 s on 4 vCPUs (AMD EPYC).", "The learned potential PET-OMat, screening and relaxations of candidate slabs, 3 runs (at most 112 atoms): from 29 s (1 face) to 3.0 min (17 faces) on 16 vCPUs, summing to 4.5 min.", "r²SCAN+rVV10 relaxation in a fixed cell, 4 runs (cell with vacuum): from 62 s (44 atoms, 20 k-points, 5 steps) to 2.0 min (44 atoms, 18 k-points, 5 steps) on 16 vCPUs, summing to 5.2 min.", "r²SCAN+rVV10 single point, 8 runs: from 14 s (11 atoms, 640 k-points) to 1.8 min (44 atoms, 35 k-points, cell with vacuum) on 16 vCPUs, summing to 9.0 min.", "Together these used 5.0 vCPU-hours.", "These runs were for 4 cuts of its faces together."]}}